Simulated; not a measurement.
{"formula": "Cs2Fe(SO4)2·6H2O", "space_group": "P2_1/c", "property": "band gap", "method": {"name": "HSE06, without phonons or spin–orbit coupling", "program": "dft", "known_error": "In our tests on 44 magnetic insulators of 3d metals, HSE06 missed the measured gap, mostly an edge of absorption, by 0.7 eV on average, and was usually too wide."}, "notes": ["Excitations within a partly filled d shell can absorb light far below this gap.", "The remaining notes are on the crystal's structure and ground state.", "r²SCAN+U can choose the wrong magnetic order, or give one to a crystal that really has none."], "caution": "The crystal's structure or ground state is in some doubt; see the notes after the results.", "structure": {"cell": {"a": 6.387, "b": 12.847, "c": 9.329, "beta": 106.61}, "sites": [["Cs", "4e", 0.3546, 0.1443, 0.63], ["Fe", "2a", 0, 0, 0], ["H", "4e", 0.019, 0.6843, 0.6558], ["H", "4e", 0.0779, 0.5979, 0.7795], ["H", "4e", 0.0956, 0.1306, 0.2401], ["H", "4e", 0.3238, 0.1024, 0.2122], ["H", "4e", 0.3113, 0.6418, 0.524], ["H", "4e", 0.3325, 0.5647, 0.4006], ["S", "4e", 0.2581, 0.6453, 0.1041], ["O", "4e", 0.0029, 0.1103, 0.8256], ["O", "4e", 0.0566, 0.6818, 0.1385], ["O", "4e", 0.1685, 0.1164, 0.1632], ["O", "4e", 0.2018, 0.579, 0.9692], ["O", "4e", 0.2944, 0.5678, 0.4953], ["O", "4e", 0.3882, 0.7362, 0.0823], ["O", "4e", 0.3931, 0.5831, 0.2325]], "relaxed_in": "r²SCAN+U (U = 2.5 eV on Fe)", "starting_structure": "a measured one from the Crystallography Open Database"}, "values": {"band_gap_eV": 4.31, "gap_type": "direct", "valence_top_at": "Γ", "conduction_bottom_at": "Γ", "least_direct_gap_eV": 4.31, "sizes_of_the_largest_moments_within_atomic_spheres_μB": {"Fe": 3.5}}, "ground_state": {"method": "r²SCAN+U", "program": "dft", "energy_above_hull_meV_per_atom": 0, "band_gap_eV": 3.66, "magnetic_order": "ferromagnetic", "kind_of_order_is_decided_in_this_method": false}, "notes_on_the_results": {"notes": ["Both edges belong to the minority spin.", "The remaining notes are on the crystal's structure and ground state.", "The magnetic order is undecided, since the lowest states are too close to rank with confidence."]}, "run_times": {"this_property": ["HSE06 single point with band energies (62 atoms, 8 k-points, bands at 5 k-points, spin-polarised): 2.5 min on 32 vCPUs (AMD EPYC)."]}}